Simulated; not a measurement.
{"formula": "MgZrSe3", "space_group": "P2_1/m", "property": "refractive index and optical absorption", "method": {"name": "r²SCAN+rVV10 by independent particles, moved to HSE06's gap, without excitons, local fields, phonons or spin–orbit coupling", "program": "dft", "known_error": "In our tests on 54 crystals with direct gaps over 1.2 eV, it missed the refractive index measured below the gap by 3% on average, while Abbe numbers were about a quarter too high, and absorption near the edge was often only half the measured."}, "notes": ["The onsets share the error of HSE06's gap. In our tests on 150 semiconductors to which it gave 1 to 4 eV, HSE06 missed the measured gap by 0.3 eV on average, and was up to about 1 eV too narrow in ionic ones."], "caution": "Some of these results are doubtful; see the notes after them.", "structure": {"cell": {"a": 6.796, "b": 3.845, "c": 9.387, "beta": 101.65}, "sites": [["Mg", "2e", 0.2168, 0.25, 0.47], ["Zr", "2e", 0.3483, 0.25, 0.8364], ["Se", "2e", -0.0132, 0.25, 0.678], ["Se", "2e", 0.5392, 0.25, 0.3425], ["Se", "2e", 0.7358, 0.25, -0.01]], "relaxed_in": "r²SCAN+rVV10", "starting_structure": "a calculated one from the Alexandria database"}, "values": {"refractive_index_at_long_wavelengths": 2.99, "electronic_permittivity": 8.92, "refractive_index_at_589_nm": 3.58, "refractive_index_at_589_nm_by_polarisation": {"at 31° from a": 3.13, "along b": 3.71, "at 42° from c": 3.86}, "birefringence_at_long_wavelengths": 0.326, "birefringence_at_589_nm": 0.729, "abbe_number": null, "onset_of_direct_absorption_at_1_per_μm_eV": 1.55, "onset_above_band_gap_eV": 0.37, "onset_of_direct_absorption_at_10_per_μm_eV": 2.27, "direct_absorption_at_589_nm_per_μm": 9.9, "efficiency_of_an_ideal_solar_cell_0.5_μm_thick_by_direct_absorption_percent": 22.6}, "ground_state": {"method": "r²SCAN+rVV10", "program": "dft", "energy_above_hull_meV_per_atom": 50, "magnetic_order": "none"}, "notes_on_the_results": {"notes": ["Every transition is moved up by 0.35 eV, which makes the least direct gap 1.18 eV, as in HSE06. That is also its band gap.", "The transition across r²SCAN+rVV10's least direct gap, at Γ, is forbidden or nearly so: its Kane energy 2|p|²/m is under 0.01 eV. The first transition at that point whose mean Kane energy is 1 eV or more lies 1.34 eV higher.", "Direct absorption that is under 1 per μm, but can still matter in a thick piece, begins at the least direct gap of 1.18 eV.", "Some polarisation reaches 1 per μm at 1.49 eV, and at 1.72 eV all of them do, a spread of 0.23 eV. The first polarisation lies along b and the last nearly perpendicular to the bc plane, 90° apart.", "Up to 8 eV, the mean ε₂, smoothed by 0.1 eV, has peaks of 14 at 2.8 eV, 8.9 at 5.5 eV and 7.7 at 7.1 eV.", "Light of 589 nm lies above the direct gap, so the index there is the real part of a complex one, which we haven't tested and which can change fast with the wavelength. The mean index rises by 0.4299 from 656 to 486 nm, for an Abbe number of 6.0, which doesn't count, since the crystal absorbs at or near those wavelengths.", "Sunlight (AM1.5G) offers 41.0 mA/cm² above the band gap of 1.18 eV, of which a film 500 nm thick on a mirror, with no reflection at its front, absorbs 28.1. With only the radiative loss of a perfect absorber with that gap, a film's efficiency would be 22.6%.", "Spin–orbit coupling, which is left out, narrows the band gap by 0.09 eV, and may move the onsets by as much.", "The remaining notes are on the crystal's structure and ground state.", "The crystal's relaxation moved far from the starting structure.", "At its size, the gap in r²SCAN+rVV10 is typically 20 to 40% too narrow, by our tests, and can be under half the real one."]}, "run_times": {"this_property": ["HSE06 single point with band energies (10 atoms, 72 k-points, bands at 6 k-points): 27 s on 16 vCPUs (AMD EPYC).", "r²SCAN+rVV10 single point with independent-particle optics (10 atoms, 144 k-points, 72-point k-mesh for the optics, 125 bands, k·p interpolation between the k-points): 69 s on 4 vCPUs (Intel Xeon).", "r²SCAN+rVV10 single point with independent-particle optics (10 atoms, 144 k-points, 1 k-point for the optics, 26 empty bands): 38 s on 4 vCPUs (AMD EPYC).", "Together these used 14 vCPU-minutes."]}}